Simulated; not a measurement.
{"formula": "CaTa4O11", "space_group": "P6_322", "property": "Pockels effect", "method": {"name": "r²SCAN perturbation theory for χ⁽²⁾, the Raman tensors, the Born charges and the vibrations at Γ, in a clamped cell at 0 K and at low optical frequency", "program": "The DFT code, with our own scripts for combining those by Veithen, Gonze and Ghosez's formula", "known_error": "In our tests on ten bulk crystals with gaps over 1.5 eV in r²SCAN, a main entry was typically 16% from the measured one and 0.6 to 1.3 times it, but three or four times off against films of AlN and GaN, and other entries were rougher."}, "notes": ["r is in Voigt's notation, with x along a and z along c. Symmetry gives the entries that aren't listed, and all change sign in the inverted crystal.", "Each largest value is over all polarisations of the light and directions of the field. The field's sense, which isn't given, is the one that makes r positive, and its parts' signs follow that.", "A field E changes the refractive index n by −n³rE/2.", "The values leave out spin–orbit coupling.", "The remaining notes are on the crystal's structure and ground state.", "In a wide-gap oxide of Ti, V, Nb, Ta, Mo or W, the gap in r²SCAN is typically 0 to 15% below the measured edge of absorption, by our tests.", "With spin–orbit coupling a gap in r²SCAN is usually too narrow, so it needn't be nearer the real one than the gap without."], "values": {"largest_r_pm_per_V": 0.66, "largest_n3r_pm_per_V": 6.86, "largest_n3r_over_the_permittivity_along_the_field_pm_per_V": 0.22, "of_the_largest_r": {"light_polarised": "at θ = 45° from z, at any φ", "field": "at θ = 90° from z and at the light's φ plus 90°", "electrons_part_pm_per_V": 0.0, "ions_part_pm_per_V": 0.66, "clamped_permittivity_along_the_field": 31.6, "vibrations_that_give_most": [{"frequency_cm-1": 116, "part_pm_per_V": 1.11, "kinetic_energy": "59% on Ta, 23% on Ca and 18% on O"}, {"frequency_cm-1": 223, "part_pm_per_V": -0.51, "kinetic_energy": "42% on O, 40% on Ca and 18% on Ta"}]}, "r_pm_per_V": {"r41": -0.66}, "electrons_parts_pm_per_V": {"r41": 0.0}, "ions_parts_pm_per_V": {"r41": -0.66}, "refractive_indices_for_light_polarised": {"across c": 2.158, "along c": 2.215}}, "structure": {"cell": {"a": 6.221, "c": 12.287}, "sites": [["Ca", "2c", "1/3", "2/3", 0.25], ["Ta", "2d", "1/3", "2/3", 0.75], ["Ta", "6g", 0.6415, 0, 0], ["O", "4f", "1/3", "2/3", 0.034], ["O", "6g", 0.2457, 0, 0], ["O", "12i", 0.0545, 0.4343, 0.6557]], "relaxed_in": "r²SCAN", "starting_structure": "a measured one from the Crystallography Open Database"}, "ground_state": {"method": "r²SCAN", "program": "dft", "energy_above_hull_meV_per_atom": 0, "magnetic_order": "none"}, "notes_on_the_results": {"notes": ["The electrons' response keeps r²SCAN's own gap, which is about 4.1 eV on its k-mesh, though a mesh can miss the band edges. The cell is clamped, as above its acoustic resonances, so the part that a piezoelectric strain adds is left out.", "The product n³r is largest for about the same light and field as r.", "The ratio of n³r to the clamped permittivity along the field is largest for about the same light and field as r."]}, "run_times": {"this_property": ["r²SCAN DFPT Raman tensors and χ⁽²⁾ with their ground state (32 atoms, 18 k-points, 32-point k-mesh for the field's response in a reduced basis): 13 min on 16 vCPUs (AMD EPYC).", "r²SCAN DFPT Γ-point phonons, permittivity and Born charges with their ground state (32 atoms, 32 k-points, 32-point k-mesh for the field's response in a reduced basis): 2.0 min on one H100 GPU.", "Together these used 3.5 vCPU-hours and 2.0 min of an H100."]}}